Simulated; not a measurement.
{"formula": "InAlVF6", "space_group": "P312", "property": "infrared spectrum", "method": {"name": "r²SCAN+U (U = 1 eV on V), from the harmonic vibrations at Γ and the Born charges, with those charges from Berry phases, and with the electronic permittivity in HSE06", "program": "dft", "known_error": "In our tests of r²SCAN on 200 measured infrared and Raman lines of 41 crystals, half of the frequencies were within 1.6% and nine in ten within 7%, soft ones worst, but no intensity was compared with a measurement; none of those tests was on a magnet."}, "notes": ["In our tests HSE06's electronic permittivity was 5% below the measured one in MnO, and 7 to 25% below PBEsol+U's in four oxides.", "By symmetry, the optical modes are 3A1, seen in Raman spectra alone; 5A2, seen in infrared spectra alone; and 8E, seen in both Raman and infrared spectra.", "Only a few kinds of bond are examined in naming a mode's motion, so it may also stretch others.", "The lines are at their harmonic, transverse frequencies. Stability away from Γ wasn't calculated. Intensities are areas, averaged over directions and for a mole of the formula as it's written. A relative one has the largest as 100, and is null where symmetry forbids the line. Brackets give the direction of the field that is absorbed. Only the main shares of the kinetic energy are given.", "The remaining notes are on the crystal's structure and ground state.", "In our tests on five chlorides and bromides, the gap in r²SCAN with a U was up to 1.5 eV too narrow. We have tested no fluoride, whose gap may be several eV too narrow.", "r²SCAN+U can choose the wrong magnetic order, or give one to a crystal that really has none."], "caution": "The crystal's structure or ground state is in some doubt; see the notes after the results.", "values": {"infrared_active_lines": 13, "strongest_line_cm-1": 568, "its_intensity_km_per_mol": 855, "total_intensity_km_per_mol": 2619, "highest_polar_longitudinal_frequency_cm-1": 641, "lines": [{"frequency_cm-1": 56, "symmetry": "E (⊥ c)", "relative_intensity": 8, "raman_active": true, "kinetic_energy": "In 62%, F 24%"}, {"frequency_cm-1": 58, "symmetry": "A2 (∥ c)", "relative_intensity": 14, "raman_active": false, "kinetic_energy": "In 62%, F 27%"}, {"frequency_cm-1": 121, "symmetry": "A2 (∥ c)", "relative_intensity": 0, "raman_active": false, "kinetic_energy": "F 81%, V 17%", "motion": "turns AlF₆ groups"}, {"frequency_cm-1": 144, "symmetry": "E (⊥ c)", "relative_intensity": 0, "raman_active": true, "kinetic_energy": "F 98%", "motion": "turns AlF₆ groups"}, {"frequency_cm-1": 233, "symmetry": "A1", "relative_intensity": null, "raman_active": true, "kinetic_energy": "F 100%", "motion": "bends AlF₆ groups"}, {"frequency_cm-1": 235, "symmetry": "A2 (∥ c)", "relative_intensity": 3, "raman_active": false, "kinetic_energy": "F 41%, V 38%, Al 21%"}, {"frequency_cm-1": 249, "symmetry": "E (⊥ c)", "relative_intensity": 5, "raman_active": true, "kinetic_energy": "F 87%", "motion": "bends AlF₆ groups"}, {"frequency_cm-1": 325, "symmetry": "E (⊥ c)", "relative_intensity": 19, "raman_active": true, "kinetic_energy": "F 70%, V 27%"}, {"frequency_cm-1": 364, "symmetry": "E (⊥ c)", "relative_intensity": 2, "raman_active": true, "kinetic_energy": "F 93%", "motion": "bends AlF₆ groups"}, {"frequency_cm-1": 370, "symmetry": "E (⊥ c)", "relative_intensity": 0, "raman_active": true, "kinetic_energy": "F 74%, V 17%"}, {"frequency_cm-1": 421, "symmetry": "E (⊥ c)", "relative_intensity": 76, "raman_active": true, "kinetic_energy": "F 78%", "motion": "bends AlF₆ groups"}, {"frequency_cm-1": 430, "symmetry": "A2 (∥ c)", "relative_intensity": 12, "raman_active": false, "kinetic_energy": "F 80%, V 18%", "motion": "bends AlF₆ groups"}, {"frequency_cm-1": 438, "symmetry": "A1", "relative_intensity": null, "raman_active": true, "kinetic_energy": "F 100%", "motion": "bends AlF₆ groups"}, {"frequency_cm-1": 522, "symmetry": "A1", "relative_intensity": null, "raman_active": true, "kinetic_energy": "F 100%", "motion": "stretches Al–F symmetrically"}, {"frequency_cm-1": 550, "symmetry": "A2 (∥ c)", "relative_intensity": 65, "raman_active": false, "kinetic_energy": "Al 64%, F 33%", "motion": "stretches Al–F antisymmetrically"}, {"frequency_cm-1": 568, "symmetry": "E (⊥ c)", "relative_intensity": 100, "raman_active": true, "kinetic_energy": "Al 60%, F 39%", "motion": "stretches Al–F antisymmetrically"}]}, "structure": {"cell": {"a": 5.258, "c": 5.931}, "sites": [["In", "1a", 0, 0, 0], ["Al", "1d", "1/3", "2/3", 0.5], ["V", "1f", "2/3", "1/3", 0.5], ["F", "6l", 0.0386, 0.3905, 0.3278]], "relaxed_in": "r²SCAN+U (U = 1 eV on V)", "starting_structure": "a calculated one from the Alexandria database"}, "ground_state": {"method": "r²SCAN+U", "program": "dft", "energy_above_hull_meV_per_atom": 60, "magnetic_order": "ferromagnetic", "kind_of_order_is_decided_in_this_method": false}, "notes_on_the_results": {"notes": ["The Born charges, as means over directions and each element's atoms, are 1.75 for In, 2.98 for Al, 2.05 for V and −1.13 for F. A line's dipole needn't follow from the mean Born charges, since their principal values run from 1.42 to 2.41 for In and from −1.56 to −0.62 for F.", "The remaining notes are on the crystal's structure and ground state.", "The magnetic order is undecided, since the lowest states are too close to rank with confidence.", "The gap depends on the order: in r²SCAN+U and on the same k-points, another state, with opposed spins and no net moment, has a gap that is 0.06 eV wider."]}, "run_times": {"this_property": ["r²SCAN+U finite-difference Γ-point phonons with their ground state (9 atoms, 5×5×5 k-mesh, spin-polarised): 54 s on 16 vCPUs (AMD EPYC).", "r²SCAN+U single point with Berry-phase polarisation (9 atoms, 180 k-points, spin-polarised): 13 s on 4 vCPUs (AMD EPYC).", "r²SCAN+U single point with Berry-phase polarisation, 9 runs (9 atoms, 180 k-points, spin-polarised): 10 to 13 s each on 16 vCPUs (AMD EPYC), summing to 1.7 min.", "HSE06 single point (9 atoms, 48 k-points, spin-polarised): 21 s on 16 vCPUs (AMD EPYC).", "HSE06 DFPT permittivity and Born charges with their ground state (9 atoms, 48 k-points, further k-points of its own for the field's response, spin-polarised): 3.0 min on 16 vCPUs (AMD EPYC).", "Together these used 96 vCPU-minutes."]}}